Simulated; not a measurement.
{"material": "amorphous Al₀.₇Mg₀.₃O₁.₃₅ on monolayer WSe₂", "family": "amorphous insulators on monolayer channels", "design": {"channel": "WSe2", "host": "Al", "guest": "Mg", "share": 0.3, "nitrogen": 0}, "what": "one periodic stack of amorphous Al₀.₇Mg₀.₃O₁.₃₅ and monolayer WSe₂, with two interfaces", "formula": "Al44Mg19W12H8O89Se24", "method": "A stack is periodic, with one perfect trigonal prismatic sheet of 12 formula units between the two faces of a film of the insulator. The film was melted and quenched alone by the learned potential PET-MAD, with every mass set to 25 u, and four hydrogens on each face, which extra anions balance (two H₂O in an oxide). Restraints kept it within 21 Å, the anions apart, and each hydrogen on an anion near its face. That potential, with D3's dispersion, laid the sheet on the film and set the stack's height. Then r²SCAN+rVV10 relaxed its atoms for up to about eight steps at Γ, and r²SCAN at one other k-point lined up the sheet and the film's middle by the potentials at their atoms. The insulator's edges are medians over 6 cells of the glass alone, which PET-MAD quenched and r²SCAN relaxed. They are from PBE0 with 1/ε∞ of exact exchange, in one snapshot of PET-MAD's zero-point and 300 K vibrations. The sheet is cut from the 2H crystal, as r²SCAN+rVV10 relaxes that. Its edges are the free sheet's in HSE06, each moved as spin–orbit coupling moves r²SCAN's. The code is our DFT code, but for the crystal, the spin–orbit shifts and the glass's ε∞, which are VASP's.", "check_against_measurements": {"summary": "This method failed its check, against 20 barriers for holes by photoemission on MoS₂ and WS₂ of one or more layers. A change of insulator was 1.31 eV off (root mean square), where 0.5 was allowed and predicting no change gives 1.28. The values were 1.0 eV off, and the worst, one each of TiO₂ and ZnO, 2.5 eV. Three changes of channel on silica were 0.95 eV off, against 0.57. Six conduction edges by internal photoemission were from 0.4 eV too low to 1.4 eV too high. These figures are from before hydrogen was tethered to the anions in the melt. The channel's gap, which the barrier for electrons subtracts, is unchecked, as are the density, the permittivity and the bonds.", "properties": {}}, "caveats": ["The barriers rest on the dipoles of the film's faces, which the potential and the assumed amount of hydrogen set, and the standard errors leave that out. The potential feels no long-range field, and nothing keeps a film unpolarised. So a stack's barriers are for the film's middle, between faces whose own can differ by 2 eV. An insulator that is grown on a sheet may meet it quite differently, and its screening of the sheet's gap isn't included.", "A stack has a gap if r²SCAN gives it over 0.3 eV at its one k-point. The others are averaged in, and the mean is unsound if they are the majority.", "By our own rule, a cell is partly crystallised if its cations' strongest Bragg peak is over half a perfect crystal's. Glassy ones have 0.15 to 0.4 of it, and some lie between.", "The hybrid's gaps of these glasses can miss those of real films by about 2 eV either way. Silica's is 9.9 eV against a measured 8.9 (Afanas'ev and Stesmans, 2000).", "The quick quench leaves defects in some films, such as molecules of water, or silicon with under four anions."], "this_stack": {"electron_barrier_ev": 1.571, "hole_barrier_ev": 3.622, "r2scan_gap_at_one_k_point_ev": 2.277}, "mean_of_all_stacks": {"electron_barrier_ev": 1.828, "hole_barrier_ev": 3.365, "percent_with_a_gap": 100.0}, "partly_crystallised": false, "strongest_bragg_peak_of_the_cations": 0.257, "closest_pair_across_without_hydrogen": {"atoms": "Se–O", "angstrom": 2.94}, "hydrogens_on_no_anion": 0, "oxygens_with_two_or_more_hydrogens": 0, "quench_ps": 14.7, "structure_from_learned_potential": {"lattice_angstrom": [[11.424, 0.0, 0.0], [-5.712, 9.894, 0.0], [0.0, 0.0, 27.165]], "sites_fractional": [["W", 0.1695, 0.6777, 0.0625], ["Se", 0.8374, 0.3461, 0.0032], ["Se", 0.8357, 0.3445, 0.1244], ["W", 0.3364, 0.0115, 0.0623], ["Se", 0.002, 0.6769, 0.0015], ["Se", 0.0026, 0.6785, 0.1234], ["W", 0.1694, 0.1774, 0.063], ["Se", 0.8351, 0.8439, 0.0014], ["Se", 0.8353, 0.8433, 0.1239], ["W", 0.3363, 0.5101, 0.0627], ["Se", 0.0021, 0.1776, 0.002], ["Se", 0.0023, 0.1767, 0.1243], ["W", 0.5025, 0.8431, 0.0624], ["Se", 0.169, 0.51, 0.0017], ["Se", 0.1703, 0.5116, 0.1239], ["W", 0.5025, 0.3445, 0.0629], ["Se", 0.1692, 0.0111, 0.0014], ["Se", 0.1692, 0.0098, 0.1237], ["W", 0.6684, 0.6765, 0.0627], ["Se", 0.3357, 0.3431, 0.0016], ["Se", 0.3359, 0.3438, 0.1242], ["W", 0.8354, 0.0101, 0.063], ["Se", 0.502, 0.6762, 0.0012], ["Se", 0.5022, 0.6771, 0.1239], ["W", 0.6693, 0.1777, 0.0631], ["Se", 0.336, 0.844, 0.0012], ["Se", 0.337, 0.8453, 0.1229], ["W", 0.835, 0.5116, 0.0633], ["Se", 0.504, 0.1784, 0.0015], ["Se", 0.5022, 0.1773, 0.124], ["W", 0.0019, 0.8441, 0.0624], ["Se", 0.6688, 0.5101, 0.0015], ["Se", 0.6686, 0.5111, 0.1248], ["W", 0.0033, 0.3444, 0.0635], ["Se", 0.6693, 0.0107, 0.0021], ["Se", 0.6684, 0.01, 0.1239], ["Mg", 0.8906, 0.2438, 0.3831], ["O", 0.5293, 0.0777, 0.4564], ["Al", 0.5984, 0.6826, 0.3236], ["O", 0.7926, 0.5425, 0.3624], ["Mg", 0.2655, 0.0269, 0.6739], ["Mg", 0.978, 0.1343, 0.7018], ["Al", 0.0389, 0.7117, 0.6395], ["O", 0.1927, 0.2296, 0.2597], ["O", 0.1725, 0.0587, 0.7311], ["Al", 0.6888, 0.0992, 0.5626], ["O", 0.6393, 0.3581, 0.4702], ["Al", 0.5712, 0.9373, 0.4631], ["O", 0.1498, 0.2939, 0.7374], ["O", 0.2414, 0.6534, 0.307], ["Mg", 0.2729, 0.4336, 0.689], ["Mg", 0.4935, 0.321, 0.7899], ["Al", 0.3421, 0.4292, 0.8412], ["O", 0.7727, 0.0363, 0.3525], ["Mg", 0.5448, 0.1503, 0.3835], ["O", 0.5024, 0.6803, 0.5656], ["O", 0.5544, 0.9507, 0.535], ["O", 0.5549, 0.8002, 0.304], ["Mg", 0.1852, 0.1894, 0.5015], ["O", 0.651, 0.2963, 0.7797], ["O", 0.4095, 0.8221, 0.7795], ["O", 0.7362, 0.2708, 0.4027], ["Mg", 0.1711, 0.495, 0.3518], ["O", 0.1635, 0.4415, 0.6354], ["O", 0.2931, 0.2983, 0.3492], ["O", 0.5066, 0.8682, 0.3996], ["O", 0.8665, 0.892, 0.4164], ["O", 0.3073, 0.1946, 0.4531], ["Al", 0.8135, 0.1623, 0.7644], ["O", 0.0379, 0.0418, 0.3387], ["O", 0.4843, 0.2344, 0.5422], ["O", 0.1383, 0.8083, 0.7625], ["O", 0.5762, 0.4247, 0.605], ["Al", 0.5492, 0.5652, 0.5961], ["Al", 0.2503, 0.2231, 0.7543], ["O", 0.6654, 0.7042, 0.6372], ["Mg", 0.7928, 0.6148, 0.2964], ["O", 0.7701, 0.2392, 0.52], ["Al", 0.0863, 0.9187, 0.573], ["Mg", 0.3883, 0.1083, 0.4906], ["O", 0.7961, 0.987, 0.6599], ["Al", 0.5988, 0.6956, 0.5112], ["O", 0.4597, 0.4638, 0.8866], ["O", 0.7921, 0.4972, 0.5474], ["Al", 0.7909, 0.152, 0.8591], ["Al", 0.5707, 0.1229, 0.7756], ["O", 0.6856, 0.7942, 0.8206], ["O", 0.4156, 0.5687, 0.7977], ["O", 0.5826, 0.541, 0.5286], ["O", 0.2681, 0.3085, 0.5623], ["O", 0.2624, 0.564, 0.4189], ["O", 0.1801, 0.4083, 0.8502], ["O", 0.4074, 0.3217, 0.7243], ["Mg", 0.7647, 0.4787, 0.6218], ["O", 0.0493, 0.7843, 0.5323], ["O", 0.9032, 0.2642, 0.8164], ["Al", 0.8662, 0.9539, 0.3558], ["Al", 0.0441, 0.9, 0.7552], ["O", 0.1776, 0.729, 0.214], ["Mg", 0.9226, 0.4288, 0.5488], ["O", 0.5109, 0.8299, 0.6416], ["O", 0.4455, 0.5017, 0.653], ["O", 0.0489, 0.1709, 0.6305], ["O", 0.2233, 0.0628, 0.5458], ["O", 0.224, 0.8988, 0.2972], ["Al", 0.6429, 0.9896, 0.6651], ["Al", 0.6833, 0.4469, 0.4129], ["Mg", 0.7501, 0.2603, 0.6751], ["Al", 0.616, 0.4041, 0.5329], ["O", 0.413, 0.1938, 0.2748], ["O", 0.8505, 0.034, 0.8706], ["O", 0.9013, 0.2654, 0.7147], ["O", 0.6632, 0.3839, 0.687], ["O", 0.0111, 0.7699, 0.3864], ["O", 0.299, 0.768, 0.5753], ["O", 0.3691, 0.1978, 0.6403], ["Mg", 0.8474, 0.6708, 0.5113], ["O", 0.404, 0.068, 0.7834], ["Al", 0.7288, 0.4542, 0.7477], ["Al", 0.8399, 0.7296, 0.397], ["O", 0.6008, 0.5523, 0.2889], ["O", 0.3178, 0.2801, 0.8138], ["Al", 0.0947, 0.4931, 0.4455], ["Al", 0.9213, 0.2003, 0.5041], ["O", 0.7426, 0.1957, 0.9115], ["Al", 0.6885, 0.2354, 0.4646], ["O", 0.8263, 0.0733, 0.5588], ["Al", 0.1327, 0.3148, 0.5919], ["Al", 0.0395, 0.4835, 0.6424], ["O", 0.6344, 0.5196, 0.7762], ["Al", 0.9, 0.0369, 0.6069], ["O", 0.9854, 0.6422, 0.2968], ["O", 0.8725, 0.6618, 0.6411], ["O", 0.0283, 0.5145, 0.3881], ["O", 0.516, 0.6188, 0.3791], ["O", 0.0295, 0.3273, 0.5477], ["O", 0.0827, 0.5731, 0.498], ["O", 0.9872, 0.911, 0.8122], ["O", 0.9351, 0.905, 0.5989], ["Mg", 0.4685, 0.373, 0.3113], ["Al", 0.5992, 0.649, 0.7837], ["O", 0.527, 0.0445, 0.3237], ["Al", 0.971, 0.6111, 0.3613], ["Al", 0.8394, 0.7947, 0.6532], ["Mg", 0.6123, 0.8914, 0.7777], ["Al", 0.339, 0.6507, 0.7655], ["O", 0.5985, 0.7451, 0.732], ["O", 0.845, 0.0273, 0.7657], ["O", 0.9968, 0.0948, 0.4921], ["O", 0.5172, 0.7524, 0.472], ["Al", 0.522, 0.6834, 0.6751], ["O", 0.76, 0.6119, 0.4443], ["Al", 0.3203, 0.9051, 0.7589], ["O", 0.752, 0.0345, 0.4634], ["Al", 0.0661, 0.634, 0.7484], ["O", 0.1017, 0.6348, 0.6821], ["Mg", 0.1352, 0.9397, 0.3542], ["Al", 0.3786, 0.0444, 0.3076], ["O", 0.0502, 0.6003, 0.5945], ["O", 0.6424, 0.0723, 0.723], ["O", 0.333, 0.076, 0.3687], ["Mg", 0.3102, 0.7608, 0.6603], ["Al", 0.1558, 0.7314, 0.2761], ["O", 0.8711, 0.3831, 0.6265], ["O", 0.3444, 0.92, 0.6954], ["Al", 0.4939, 0.3572, 0.6668], ["O", 0.1474, 0.8806, 0.627], ["Al", 0.5925, 0.938, 0.3411], ["Al", 0.466, 0.8093, 0.5745], ["O", 0.0505, 0.3035, 0.3389], ["O", 0.8978, 0.5414, 0.7517], ["Al", 0.3539, 0.2321, 0.3932], ["O", 0.7865, 0.7742, 0.336], ["O", 0.6513, 0.1118, 0.6238], ["O", 0.9282, 0.8522, 0.7074], ["Al", 0.1321, 0.2168, 0.3204], ["O", 0.7739, 0.8046, 0.5101], ["Al", 0.1422, 0.6973, 0.5433], ["O", 0.5314, 0.3313, 0.379], ["O", 0.1625, 0.5677, 0.7727], ["O", 0.6628, 0.0692, 0.813], ["O", 0.983, 0.3135, 0.4506], ["Al", 0.4369, 0.6857, 0.4138], ["Mg", 0.0747, 0.375, 0.7859], ["Al", 0.3479, 0.2134, 0.5785], ["Al", 0.8471, 0.9512, 0.4737], ["O", 0.3507, 0.6323, 0.7009], ["Al", 0.8521, 0.9318, 0.8165], ["H", 0.3317, 0.1862, 0.2591], ["H", 0.1777, 0.6535, 0.1986], ["H", 0.3387, 0.7006, 0.3006], ["H", 0.1383, 0.2128, 0.2308], ["H", 0.1243, 0.3482, 0.8757], ["H", 0.5043, 0.5472, 0.9045], ["H", 0.7254, 0.2696, 0.9119], ["H", 0.8326, 0.9883, 0.9019]]}, "structure_after_r2scan": {"lattice_angstrom": [[11.424, 0.0, 0.0], [-5.712, 9.894, 0.0], [0.0, 0.0, 27.165]], "sites_fractional": [["W", 0.1897, 0.7199, 0.0603], ["Se", 0.8569, 0.3873, 0.9997], ["Se", 0.8566, 0.3863, 0.122], ["W", 0.357, 0.0526, 0.0601], ["Se", 0.0231, 0.7192, 0.9986], ["Se", 0.0232, 0.7201, 0.1218], ["W", 0.1897, 0.2189, 0.0602], ["Se", 0.8559, 0.8857, 0.9989], ["Se", 0.8565, 0.8852, 0.1218], ["W", 0.3572, 0.5519, 0.0601], ["Se", 0.0224, 0.2189, 0.9988], ["Se", 0.0232, 0.2188, 0.1219], ["W", 0.5225, 0.8848, 0.0606], ["Se", 0.1897, 0.5523, 0.9989], ["Se", 0.1904, 0.5521, 0.1209], ["W", 0.5228, 0.385, 0.0602], ["Se", 0.1901, 0.0526, 0.9986], ["Se", 0.1901, 0.0523, 0.1217], ["W", 0.6891, 0.7188, 0.0604], ["Se", 0.3563, 0.385, 0.9986], ["Se", 0.3564, 0.3851, 0.1218], ["W", 0.8561, 0.0521, 0.0606], ["Se", 0.523, 0.719, 0.9987], ["Se", 0.5226, 0.7183, 0.122], ["W", 0.6899, 0.2189, 0.0604], ["Se", 0.3567, 0.8857, 0.9987], ["Se", 0.3564, 0.8863, 0.1218], ["W", 0.8569, 0.5537, 0.0606], ["Se", 0.524, 0.2191, 0.9986], ["Se", 0.523, 0.2187, 0.1218], ["W", 0.0232, 0.8857, 0.06], ["Se", 0.6897, 0.5523, 0.9989], ["Se", 0.6892, 0.5522, 0.1219], ["W", 0.0227, 0.3853, 0.0604], ["Se", 0.6887, 0.0509, 0.9995], ["Se", 0.6893, 0.0519, 0.1221], ["Mg", 0.8858, 0.2388, 0.3836], ["O", 0.5241, 0.0669, 0.4567], ["Al", 0.5925, 0.6733, 0.3233], ["O", 0.7872, 0.5302, 0.3603], ["Mg", 0.2601, 0.0139, 0.6751], ["Mg", 0.9708, 0.1274, 0.7023], ["Al", 0.0325, 0.6976, 0.6405], ["O", 0.1861, 0.2206, 0.2609], ["O", 0.1669, 0.0461, 0.7316], ["Al", 0.6821, 0.0873, 0.5634], ["O", 0.6273, 0.3447, 0.4712], ["Al", 0.5665, 0.9262, 0.4638], ["O", 0.1443, 0.2824, 0.7386], ["O", 0.2367, 0.6431, 0.3067], ["Mg", 0.2665, 0.4231, 0.6903], ["Mg", 0.4955, 0.334, 0.7986], ["Al", 0.3423, 0.4204, 0.8407], ["O", 0.7668, 0.0272, 0.3537], ["Mg", 0.5373, 0.1406, 0.3844], ["O", 0.4966, 0.6702, 0.5666], ["O", 0.5481, 0.9393, 0.5353], ["O", 0.5509, 0.7926, 0.304], ["Mg", 0.1791, 0.1788, 0.5026], ["O", 0.6399, 0.2922, 0.7825], ["O", 0.4036, 0.8115, 0.7817], ["O", 0.731, 0.2717, 0.4044], ["Mg", 0.1678, 0.4858, 0.3522], ["O", 0.1551, 0.428, 0.6369], ["O", 0.287, 0.2891, 0.3505], ["O", 0.5013, 0.8581, 0.4002], ["O", 0.8597, 0.8783, 0.4168], ["O", 0.3014, 0.1826, 0.4542], ["Al", 0.809, 0.1591, 0.7645], ["O", 0.0314, 0.032, 0.3395], ["O", 0.4769, 0.2219, 0.5442], ["O", 0.1299, 0.7947, 0.7639], ["O", 0.5683, 0.4133, 0.6062], ["Al", 0.5424, 0.5541, 0.5974], ["Al", 0.2468, 0.2109, 0.7546], ["O", 0.6594, 0.6935, 0.6387], ["Mg", 0.7883, 0.6073, 0.2953], ["O", 0.763, 0.2269, 0.5207], ["Al", 0.079, 0.9064, 0.5748], ["Mg", 0.3825, 0.0972, 0.4921], ["O", 0.7887, 0.9802, 0.6613], ["Al", 0.5923, 0.6841, 0.5123], ["O", 0.4886, 0.4376, 0.8692], ["O", 0.7838, 0.4835, 0.5479], ["Al", 0.7894, 0.1536, 0.8596], ["Al", 0.5618, 0.1189, 0.7777], ["O", 0.6813, 0.7898, 0.8214], ["O", 0.413, 0.5609, 0.7982], ["O", 0.5747, 0.5292, 0.5295], ["O", 0.2619, 0.2978, 0.5634], ["O", 0.2559, 0.555, 0.4198], ["O", 0.1884, 0.4092, 0.8565], ["O", 0.4052, 0.316, 0.7268], ["Mg", 0.7564, 0.466, 0.6219], ["O", 0.042, 0.7721, 0.534], ["O", 0.9027, 0.2605, 0.8159], ["Al", 0.8598, 0.9437, 0.3569], ["Al", 0.0377, 0.8889, 0.7565], ["O", 0.1837, 0.7262, 0.2134], ["Mg", 0.9162, 0.4165, 0.5499], ["O", 0.5033, 0.8195, 0.6421], ["O", 0.4393, 0.4924, 0.6545], ["O", 0.0421, 0.1588, 0.6309], ["O", 0.215, 0.0513, 0.5479], ["O", 0.2202, 0.8901, 0.2971], ["Al", 0.6341, 0.9793, 0.6666], ["Al", 0.6846, 0.429, 0.4121], ["Mg", 0.7411, 0.2484, 0.6748], ["Al", 0.6074, 0.392, 0.5335], ["O", 0.409, 0.1862, 0.2756], ["O", 0.8443, 0.0316, 0.871], ["O", 0.8941, 0.2562, 0.7133], ["O", 0.6565, 0.3719, 0.6876], ["O", 0.0057, 0.7587, 0.3849], ["O", 0.2926, 0.7575, 0.5748], ["O", 0.361, 0.1873, 0.6424], ["Mg", 0.8428, 0.6572, 0.5114], ["O", 0.3942, 0.0526, 0.7861], ["Al", 0.7223, 0.4453, 0.7476], ["Al", 0.8345, 0.7162, 0.3968], ["O", 0.5951, 0.5436, 0.2886], ["O", 0.3028, 0.2663, 0.8146], ["Al", 0.0872, 0.482, 0.4459], ["Al", 0.9141, 0.1877, 0.5046], ["O", 0.7498, 0.2158, 0.9098], ["Al", 0.6802, 0.2254, 0.4663], ["O", 0.8194, 0.0611, 0.5597], ["Al", 0.1257, 0.3033, 0.5927], ["Al", 0.0296, 0.4675, 0.6444], ["O", 0.6381, 0.5236, 0.7738], ["Al", 0.8918, 0.0244, 0.6084], ["O", 0.9827, 0.6333, 0.2953], ["O", 0.8661, 0.6481, 0.642], ["O", 0.0215, 0.503, 0.3878], ["O", 0.507, 0.6083, 0.3783], ["O", 0.0228, 0.315, 0.5481], ["O", 0.0729, 0.561, 0.4984], ["O", 0.9819, 0.9051, 0.8133], ["O", 0.9277, 0.8925, 0.6011], ["Mg", 0.464, 0.3654, 0.3125], ["Al", 0.5981, 0.6484, 0.7827], ["O", 0.5226, 0.0366, 0.3248], ["Al", 0.966, 0.6001, 0.3596], ["Al", 0.8331, 0.7804, 0.6548], ["Mg", 0.6068, 0.8893, 0.7795], ["Al", 0.3349, 0.6421, 0.7665], ["O", 0.5915, 0.7435, 0.7324], ["O", 0.8388, 0.0227, 0.7667], ["O", 0.9904, 0.0831, 0.4922], ["O", 0.512, 0.741, 0.4724], ["Al", 0.5157, 0.6748, 0.6758], ["O", 0.763, 0.5958, 0.4438], ["Al", 0.313, 0.8926, 0.7608], ["O", 0.7469, 0.023, 0.464], ["Al", 0.059, 0.6201, 0.75], ["O", 0.0933, 0.6203, 0.6836], ["Mg", 0.1289, 0.9294, 0.3534], ["Al", 0.3739, 0.036, 0.3079], ["O", 0.0456, 0.5871, 0.5957], ["O", 0.6348, 0.0664, 0.7244], ["O", 0.3266, 0.0664, 0.369], ["Mg", 0.3027, 0.7491, 0.6612], ["Al", 0.1536, 0.7235, 0.2752], ["O", 0.8622, 0.3706, 0.6263], ["O", 0.3379, 0.9068, 0.6973], ["Al", 0.4875, 0.3469, 0.6686], ["O", 0.1406, 0.8669, 0.6285], ["Al", 0.587, 0.9288, 0.3417], ["Al", 0.4593, 0.7988, 0.5751], ["O", 0.0449, 0.2946, 0.3398], ["O", 0.8911, 0.5243, 0.7531], ["Al", 0.3486, 0.2229, 0.3942], ["O", 0.7807, 0.7643, 0.3363], ["O", 0.6416, 0.0993, 0.6243], ["O", 0.9187, 0.8372, 0.7097], ["Al", 0.1258, 0.2073, 0.3217], ["O", 0.7677, 0.7907, 0.5099], ["Al", 0.1347, 0.6844, 0.544], ["O", 0.5262, 0.3202, 0.3793], ["O", 0.1585, 0.5571, 0.7747], ["O", 0.6593, 0.0692, 0.8144], ["O", 0.9747, 0.3027, 0.4512], ["Al", 0.4308, 0.6755, 0.4143], ["Mg", 0.0791, 0.3665, 0.7903], ["Al", 0.3409, 0.2024, 0.5804], ["Al", 0.8409, 0.9385, 0.4741], ["O", 0.344, 0.6222, 0.7019], ["Al", 0.8478, 0.9281, 0.8172], ["H", 0.329, 0.1789, 0.2593], ["H", 0.1943, 0.6547, 0.1998], ["H", 0.334, 0.6897, 0.3002], ["H", 0.1333, 0.2088, 0.232], ["H", 0.1353, 0.3529, 0.8834], ["H", 0.5619, 0.5186, 0.8829], ["H", 0.7465, 0.2975, 0.9055], ["H", 0.8351, 0.9913, 0.903]]}, "definitions": "The barrier for holes is the channel's valence edge less the insulator's, and that for electrons is the insulator's conduction edge less the channel's. By our own rule, the glass's valence edge passes over one filled level for every 20 anions, which in oxides usually puts it 0.2 to 0.7 eV under the highest, and with nitrogen can put it further. Its conduction edge passes over up to as many empty levels that are spread over fewer than ten atoms.", "run_times": ["r²SCAN and HSE06 on the channel in our DFT code, 2 runs (3 to 12 atoms): 24 to 45 s each on 16 vCPUs (AMD EPYC, Intel Xeon).", "melt, quench and vibrations of the glass with PET-MAD, 6 runs (127 atoms): 1,155 to 2,069 s each on 4 vCPUs (AMD EPYC, Intel Xeon).", "r²SCAN relaxation of the glass in our DFT code, 6 runs (127 atoms): 81 to 301 s each on 16 vCPUs (AMD EPYC, Intel Xeon).", "levels of the glass in our DFT code, once with HSE06 and twice with dielectric-dependent PBE0, 6 runs (127 atoms): 262 to 543 s each on 16 vCPUs (Intel Xeon).", "melt and quench of the film with PET-MAD, 16 runs (160 atoms): 1,743 to 3,403 s each on 4 vCPUs (AMD EPYC, Intel Xeon).", "relaxation of the sheet on the film with PET-MAD and D3, 16 runs (196 atoms): 512 to 1,258 s each on 4 vCPUs (AMD EPYC).", "r²SCAN+rVV10 relaxation of the stack in our DFT code, 16 runs (196 atoms): 67 to 188 s each on 16 vCPUs (AMD EPYC, Intel Xeon)."]}